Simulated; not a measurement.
{"formula": "Mg5Pd6Bi", "space_group": "Cmmm", "property": "orbital make-up of the electronic states", "method": {"name": "r²SCAN, with Löwdin's projections of the states", "program": "our DFT code", "known_error": "In our tests on 61 crystals, our DFT code and VASP agreed within 0.05 eV on a centre and 1 point on a share nine times in ten, but another choice of orbitals often changes a share by 10 to 60% of itself, and typically moves a centre by 0.1 eV, or by 0.3 for an early metal's d and 0.7 for a metal's p."}, "notes": ["Our DFT code projects the states on free atoms' orbitals, made orthogonal by Löwdin's method, and our own script averages over energy, so counts and shares are approximate.", "A shell's centre is the mean energy of the middle 80% of its filled states, over all its element's atoms, and its marks are the means around their 10% and 90% points. Its count includes its share of the bonds, so a formally empty shell has one too.", "Energies are from the Fermi level, and states are counted down to −12 eV, or −17 for Bi 6s and Bi 6p. A shell may have gaps between its marks, so its centre is a mean and needn't be a level. Weight in a distant band can pull a mark far out, and the centre too.", "Densities of states are of both spins, and are converged to about 5%, except beside narrow peaks and in dips. Those at the Fermi level are averaged over about 0.1 eV, so beside a steep edge they take in its tail.", "These states are calculated without spin–orbit coupling, which would split Bi 6p."], "caution": "Some of these results are doubtful; see the notes after them.", "structure": {"cell": {"a": 4.552, "b": 13.704, "c": 6.388}, "sites": [["Mg", "2a", 0, 0, 0], ["Mg", "4i", 0, 0.333, 0], ["Mg", "4j", 0, 0.3311, 0.5], ["Pd", "4l", 0, 0.5, 0.2341], ["Pd", "8n", 0, 0.1715, 0.2461], ["Bi", "2d", 0, 0, 0.5]], "relaxed_in": "r²SCAN", "starting_structure": "a calculated one from the Alexandria database"}, "values": {"filled_shells": {"Pd 4d": {"electrons_per_atom": 9.6, "centre_eV": -3.13, "lower_mark_eV": -4.4, "upper_mark_eV": -2.0}, "Bi 6s": {"electrons_per_atom": 1.8, "centre_eV": -11.46, "lower_mark_eV": -12.4, "upper_mark_eV": -3.0}, "Bi 6p": {"electrons_per_atom": 3.7, "centre_eV": -3.95, "lower_mark_eV": -6.2, "upper_mark_eV": -0.6}}, "states_at_the_fermi_level_per_eV_per_atom": 0.35, "mean_states_per_eV_per_atom_in_ranges_from_the_fermi_level": {"−1.5 to 0 eV": 0.33, "−0.3 to 0 eV": 0.39, "0 to 0.3 eV": 0.35, "0 to 1.5 eV": 0.29}, "shares_at_the_fermi_level_percent": {"Pd 4d": 29, "Bi 6p": 13, "Bi 6s": 2, "the rest": 56}, "states_at_the_fermi_level_per_eV_per_atom_of_its_element": {"Pd 4d": 0.21, "Bi 6s": 0.079, "Bi 6p": 0.56}}, "ground_state": {"method": "r²SCAN", "program": "our DFT code", "energy_above_hull_meV_per_atom": 29, "magnetic_order": "none"}, "notes_on_the_results": {"notes": ["Within 1.5 eV of the Fermi level the density of states, per eV and atom and averaged over about 0.1 eV, is highest (0.43) at −0.35 eV. Within 1.5 eV of the Fermi level it is lowest (0.20) at −1.05 eV.", "The rest of the states lies in shells that aren't named, such as most elements' outer s, or in no orbital, as between the atoms. At the Fermi level it is so large that the named shells are a poor description. Most metals' empty p shells aren't projected on, so their neighbours' counts and shares take in part of that weight.", "The remaining notes are on the crystal's structure and ground state.", "The crystal's relaxation began in space group P2/m with 12 atoms in the primitive cell, and ended within 0.03 Å of the higher symmetry of space group Cmmm."]}, "run_times": {"this_property": ["Our DFT code, r²SCAN single point with density of states (12 atoms, 384 k-points, 2,475-point k-mesh for the density of states): 44 s on 16 vCPUs (AMD EPYC)."]}}